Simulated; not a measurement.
{"subject": "Diffusion of S along the coincidence interface of Cu(111) with W(110)", "series": ["Solutes and the host's own atoms diffusing along the coincidence interface of Cu(111) with W(110), in which the moving element changes", "Diffusion of S along interfaces of Cu (fcc), in which the liner or cap changes"], "method": "Plane-wave PAW r²SCAN, at a cutoff of 450 eV, with no spin–orbit coupling, zero-point energy, tunnelling or entropy. The periodic cell has 184 sites and one defect, 8.8 Å from its images. Its size is fixed, as are the atoms at its second interface, 12.6 Å away through the Cu and 9.0 Å on the other side. The perfect crystal's cell has 108 sites, and meshes that are about as dense. A learned potential proposed the defect's forms and the hops between them, some of several atoms at once, from 4.5 Å into the Cu, where heights are negative, to 1.0 Å beyond the interface. The guest wasn't tried on the sites of the W or inside that, where it may lie lower. An optimiser of ours then relaxed on r²SCAN's forces the forms that might be lowest, and the forms and saddles of the lowest routes, aiming at 0.03 eV/Å, on 3 k-points and with a Gaussian smearing of 0.25 eV. Those runs had no spin. For some lesser hop it found only a path that stays under the route's top, and no saddle. Hops in which atoms pass from site to site in a ring round the cell were left out. Each relaxed hop was traced from end to end, in steps that move no atom by more than about 1 Å, so a short one may have no points but its ends and its top. No frequencies were calculated. Each energy is a single point on 24 k-points, with a search for lower electronic states, extrapolated from a smearing of 0.15 eV. There the program solves a few k-points and interpolates to the rest, and the search's trials take a coarser mesh. The other methods are such single points on r²SCAN's deciding structures, on 24 k-points, scaled to their own volume of Cu: PBEsol (360 eV, lengths × 0.9964) and RPBE (360 eV, lengths × 1.0269). Lengths, charges and moments are r²SCAN's. A route is a chain of hops that carries S on without end, at least partly along the named direction, and its migration barrier is its highest point over that defect's lowest form. A guest and its vacancy or extra atom travel together, within about half the cell's width, so routes on which they part are left out. Each activation energy counts from the lowest state in its own cell, so where the interface binds the mover it can have a higher one than the crystal and still carry more. An activation energy adds the cost of forming that defect from the lowest state of S in the same cell, with the host's atoms taken from or given to the perfect crystal.", "known_errors": "In random cases without a gap, a second search, twice as hard and on another potential, changed the easiest direction's value by 0.03 eV on average (2% of the mean value), and by over 0.1 eV in 4 of 32, and the other direction's by 0.02 eV on average (1% of the mean value), and by over 0.1 eV in 3 of 32. In tests, mostly of metals' grain boundaries, a new search in a cell of about twice the area changed the easiest direction's value by 0.15 eV on average (8% of the mean value), and by over 0.1 eV in 7 of 12, and the other direction's by 0.13 eV on average (6% of the mean value), and by over 0.1 eV in 3 of 11. One ordered boundary or interface at 0 K isn't a real one, which is more disordered and has many routes.", "lab_check": "This sort missed its lab check, of activation energies along wires' interfaces. Differences between liners or caps were off by 0.39 eV, or 128% of their measured size. Real liners and caps are often amorphous, and ours are crystals.", "clean_interface": {"method": "r²SCAN", "surface_cells_of_wire_and_partner": [10, 8], "angle_between_their_shortest_lattice_vectors_deg": 5.3, "wire_strain_percent": 0, "partner_principal_strains_percent": [-0.3, -2.3], "wire_thickness_A": 12.6, "partner_thickness_A": 9.0, "wire_atoms_in_a_full_layer": 20, "wire_atoms_added_at_the_interface": 0, "wires_outer_layers": [{"atoms": 20, "spacing_from_the_partners_first_layer_A": 2.25}], "pairs_across_the_interface": {"Cu-W": {"shortest_A": 2.62, "within_3.53_A": {"pairs_per_nm2": 57.8, "mean_A": 2.87}}}, "work_of_separation_J_m2": 3.78, "work_of_parting_one_layer_within_the_wire_J_m2": 3.18, "found_by": "learned potentials' searches over translations and the number of the wire's atoms, with the lowest forms relaxed in r²SCAN. The orientation and termination were chosen, and the interface was kept sharp."}, "doubts": ["Some of these results are doubtful; see the notes after them."], "in_the_perfect_crystal": [{"defect": "S on a site", "searched": {"PET-MAD": {"starts": 5, "forms": 1}, "r²SCAN": {"forms": 1}}, "forms": [{"form": "A", "S": {"neighbours_A": {"Cu": [2.55, 2.55, 2.55, 2.56, 2.56, 2.56, 2.56, 2.56, 2.57, 2.57, 2.57, 2.57]}, "next_atom_beyond_those_A": 3.59, "Voronoi_volume_A3": 11.9, "from_the_nearest_Cu_site_A": 0.01, "Bader_charge_e": -0.75}, "over_the_lowest_form_eV": {"r²SCAN": 0.0}}], "lowest_form_over_the_lowest_state_of_S_here_eV": {"r²SCAN": 0.0, "PBEsol": 0.0, "RPBE": 0.0}}, {"defect": "S in place of Cu, with one Cu vacancy", "searched": {"PET-MAD": {"starts": 20, "forms": 5, "paths": 9}, "r²SCAN": {"forms": 1, "paths": 2}}, "forms": [{"form": "A", "S": {"neighbours_A": {"Cu": [2.4, 2.4, 2.41, 2.41, 2.55, 2.58, 2.7, 2.71, 2.72, 2.72, 2.81]}, "next_atom_beyond_those_A": 3.39, "Voronoi_volume_A3": 13.1, "from_the_nearest_Cu_site_A": 0.29, "Bader_charge_e": -0.74}, "emptiest_Cu_site_before_it_was_emptied": {"neighbours_A": {"Cu": [2.53, 2.53, 2.53, 2.53, 2.53, 2.53, 2.53, 2.53, 2.53, 2.53, 2.53, 2.53]}, "next_atom_beyond_those_A": 3.58, "Voronoi_volume_A3": 11.4}, "nearest_atom_to_that_site_now_A": 2.24, "S_to_that_A": 2.24, "over_the_lowest_form_eV": {"r²SCAN": 0.0}}], "lowest_form_over_the_lowest_state_of_S_here_eV": {"r²SCAN": 0.73, "PBEsol": 0.87, "RPBE": 0.64}, "main_hops": [{"hop": 1, "between_forms": ["A", "A"], "atoms_that_move_A": [["S", 1.96]], "S_at_the_top": {"neighbours_A": {"Cu": [2.25, 2.26, 2.29, 2.29]}, "next_atom_beyond_those_A": 2.73, "Voronoi_volume_A3": 14.4, "Bader_charge_e": -0.71}, "top_over_its_two_ends_eV": {"r²SCAN": [0.2, 0.2]}, "top_over_the_lowest_form_eV": {"r²SCAN": 0.2}}, {"hop": 2, "between_forms": ["A", "A"], "atoms_that_move_A": [["Cu", 2.5]], "Cu_at_the_top": {"neighbours_A": {"S": [2.25], "Cu": [2.34, 2.36, 2.36, 2.75, 2.75, 2.75, 2.76]}, "next_atom_beyond_those_A": 3.29, "Voronoi_volume_A3": 14.5, "Bader_charge_e": 0.2}, "top_over_its_two_ends_eV": {"r²SCAN": [0.74, 0.74]}, "top_over_the_lowest_form_eV": {"r²SCAN": 0.74}}], "lowest_route_in_any_direction": {"hops_in_a_repeat": 4, "repeat_A": 2.53, "highest_hop": 2, "migration_barrier_eV": {"r²SCAN": 0.74, "PBEsol": 0.74, "RPBE": 0.64}}}, {"defect": "S as an interstitial, or on a site beside an interstitial Cu atom", "not_calculated": "The learned potential put this defect's forms, and any routes that it found, over 1 eV above another's."}], "at_the_interface": [{"defect": "S on a site", "searched": {"PET-MAD": {"starts": 26, "forms": 10}, "r²SCAN": {"forms": 6}}, "forms": [{"form": "A", "S": {"height_A": -0.95, "neighbours_A": {"Cu": [2.35, 2.35, 2.54, 2.59, 2.68, 2.74, 2.76, 2.79, 2.8], "W": [2.46, 2.47]}, "next_atom_beyond_those_A": 3.37, "Voronoi_volume_A3": 12.5, "from_the_nearest_Cu_site_A": 0.22, "Bader_charge_e": -0.86}, "over_the_lowest_form_eV": {"r²SCAN": 0.0}}, {"form": "B", "S": {"height_A": -0.91, "neighbours_A": {"Cu": [2.34, 2.39, 2.48, 2.6, 2.64, 2.68, 2.8, 2.89, 2.89], "W": [2.45, 2.46]}, "next_atom_beyond_those_A": 3.22, "Voronoi_volume_A3": 12.5, "from_the_nearest_Cu_site_A": 0.28, "Bader_charge_e": -0.85}, "over_the_lowest_form_eV": {"r²SCAN": 0.03}}, {"form": "C", "S": {"height_A": -0.67, "neighbours_A": {"Cu": [2.29, 2.44, 2.65, 2.71, 2.83, 2.85, 2.86, 2.93], "W": [2.44, 2.46, 2.59]}, "next_atom_beyond_those_A": 3.21, "Voronoi_volume_A3": 13.1, "from_the_nearest_Cu_site_A": 0.43, "Bader_charge_e": -0.9}, "over_the_lowest_form_eV": {"r²SCAN": 0.05}}], "lowest_form_over_the_lowest_state_of_S_here_eV": {"r²SCAN": 0.0, "PBEsol": 0.0, "RPBE": 0.0}}, {"defect": "S in place of Cu, with one Cu vacancy", "searched": {"PET-MAD": {"starts": 292, "forms": 205, "paths": 582}, "r²SCAN": {"forms": 24, "paths": 23, "further_tops_looked_at": 38}}, "forms": [{"form": "A", "S": {"height_A": -0.63, "neighbours_A": {"Cu": [2.38, 2.43, 2.61], "W": [2.41, 2.42, 2.76, 2.76]}, "next_atom_beyond_those_A": 3.23, "Voronoi_volume_A3": 15.3, "from_the_nearest_Cu_site_A": 1.2, "Bader_charge_e": -0.92}, "emptiest_Cu_site_before_it_was_emptied": {"height_A": -1.17, "neighbours_A": {"Cu": [2.38, 2.38, 2.49, 2.52, 2.53, 2.53, 2.54, 2.67, 2.67], "W": [2.65, 2.65]}, "next_atom_beyond_those_A": 3.47, "Voronoi_volume_A3": 12.1}, "nearest_atom_to_that_site_now_A": 1.42, "S_to_that_A": 1.42, "over_the_lowest_form_eV": {"r²SCAN": 0.0}}, {"form": "B", "S": {"height_A": -0.63, "neighbours_A": {"Cu": [2.38, 2.43, 2.65], "W": [2.41, 2.43, 2.74, 2.78]}, "next_atom_beyond_those_A": 3.13, "Voronoi_volume_A3": 15.3, "from_the_nearest_Cu_site_A": 1.12, "Bader_charge_e": -0.91}, "emptiest_Cu_site_before_it_was_emptied": {"height_A": -1.17, "neighbours_A": {"Cu": [2.38, 2.38, 2.49, 2.52, 2.53, 2.53, 2.54, 2.67, 2.67], "W": [2.65, 2.65]}, "next_atom_beyond_those_A": 3.47, "Voronoi_volume_A3": 12.1}, "nearest_atom_to_that_site_now_A": 1.48, "S_to_that_A": 1.48, "over_the_lowest_form_eV": {"r²SCAN": 0.01}}, {"form": "C", "S": {"height_A": -0.71, "neighbours_A": {"Cu": [2.19, 2.44, 2.67], "W": [2.33, 2.52, 2.56]}, "next_atom_beyond_those_A": 3.17, "Voronoi_volume_A3": 15.2, "from_the_nearest_Cu_site_A": 1.28, "Bader_charge_e": -0.91}, "emptiest_Cu_site_before_it_was_emptied": {"height_A": -1.12, "neighbours_A": {"Cu": [2.44, 2.49, 2.53, 2.53, 2.53, 2.54, 2.62, 2.62, 2.62], "W": [2.62, 2.77, 2.94]}, "next_atom_beyond_those_A": 3.48, "Voronoi_volume_A3": 12.4}, "nearest_atom_to_that_site_now_A": 1.47, "S_to_that_A": 1.47, "over_the_lowest_form_eV": {"r²SCAN": 0.44}}, {"form": "D", "S": {"height_A": -0.97, "neighbours_A": {"Cu": [2.31, 2.34, 2.4, 2.64, 2.66, 2.73, 2.83], "W": [2.4, 2.54]}, "next_atom_beyond_those_A": 2.98, "Voronoi_volume_A3": 12.8, "from_the_nearest_Cu_site_A": 0.26, "Bader_charge_e": -0.87}, "emptiest_Cu_site_before_it_was_emptied": {"height_A": -1.17, "neighbours_A": {"Cu": [2.38, 2.38, 2.49, 2.52, 2.53, 2.53, 2.54, 2.67, 2.67], "W": [2.65, 2.65]}, "next_atom_beyond_those_A": 3.47, "Voronoi_volume_A3": 12.1}, "nearest_atom_to_that_site_now_A": 2.05, "S_to_that_A": 2.56, "over_the_lowest_form_eV": {"r²SCAN": 0.45}}, {"form": "E", "S": {"height_A": -0.94, "neighbours_A": {"Cu": [2.34, 2.36, 2.46, 2.56, 2.56, 2.73, 2.76, 2.91], "W": [2.42, 2.52]}, "next_atom_beyond_those_A": 3.15, "Voronoi_volume_A3": 12.5, "from_the_nearest_Cu_site_A": 0.39, "Bader_charge_e": -0.88}, "emptiest_Cu_site_before_it_was_emptied": {"height_A": -1.11, "neighbours_A": {"Cu": [2.38, 2.44, 2.49, 2.52, 2.52, 2.57, 2.62, 2.63, 2.67], "W": [2.63, 2.67]}, "next_atom_beyond_those_A": 3.14, "Voronoi_volume_A3": 12.2}, "nearest_atom_to_that_site_now_A": 1.81, "S_to_that_A": 2.61, "over_the_lowest_form_eV": {"r²SCAN": 0.56}}, {"form": "F", "S": {"height_A": -0.95, "neighbours_A": {"Cu": [2.36, 2.4, 2.42, 2.55, 2.77, 2.77, 2.87, 2.9], "W": [2.48, 2.51]}, "next_atom_beyond_those_A": 3.17, "Voronoi_volume_A3": 13.7, "from_the_nearest_Cu_site_A": 0.39, "Bader_charge_e": -0.83}, "emptiest_Cu_site_before_it_was_emptied": {"height_A": -3.15, "neighbours_A": {"Cu": [2.49, 2.51, 2.51, 2.51, 2.52, 2.53, 2.53, 2.55, 2.56, 2.56, 2.56, 2.69]}, "next_atom_beyond_those_A": 3.42, "Voronoi_volume_A3": 11.6}, "nearest_atom_to_that_site_now_A": 2.4, "S_to_that_A": 2.47, "over_the_lowest_form_eV": {"r²SCAN": 0.78}}, {"form": "G", "S": {"height_A": -0.98, "neighbours_A": {"Cu": [2.36, 2.4, 2.45, 2.49, 2.66, 2.71, 2.73, 2.79], "W": [2.48, 2.53]}, "next_atom_beyond_those_A": 3.23, "Voronoi_volume_A3": 12.8, "from_the_nearest_Cu_site_A": 0.42, "Bader_charge_e": -0.86}, "emptiest_Cu_site_before_it_was_emptied": {"height_A": -3.15, "neighbours_A": {"Cu": [2.49, 2.51, 2.51, 2.51, 2.52, 2.53, 2.53, 2.55, 2.56, 2.56, 2.56, 2.69]}, "next_atom_beyond_those_A": 3.42, "Voronoi_volume_A3": 11.6}, "nearest_atom_to_that_site_now_A": 2.29, "S_to_that_A": 2.66, "over_the_lowest_form_eV": {"r²SCAN": 0.82}}], "lowest_form_over_the_lowest_state_of_S_here_eV": {"r²SCAN": 0.14, "PBEsol": 0.36, "RPBE": 0.22}, "main_hops": [{"hop": 1, "between_forms": ["one that isn't listed", "one that isn't listed"], "atoms_that_move_A": [["Cu", 2.46], ["S", 1.59]], "S_at_the_top": {"height_A": -0.68, "neighbours_A": {"Cu": [2.28, 2.35, 2.37, 2.48, 2.5, 2.82], "W": [2.39, 2.52, 2.61]}, "next_atom_beyond_those_A": 3.19, "Voronoi_volume_A3": 12.0, "Bader_charge_e": -0.95}, "top_over_the_lowest_form_eV": {"r²SCAN": 1.2}}, {"hop": 2, "between_forms": ["D", "one that isn't listed"], "atoms_that_move_A": [["S", 2.71], ["Cu", 1.87], ["Cu", 1.69]], "S_at_the_top": {"height_A": -1.45, "neighbours_A": {"Cu": [2.16, 2.2, 2.23, 2.45, 2.54], "W": [2.42]}, "next_atom_beyond_those_A": 3.04, "Voronoi_volume_A3": 13.7, "Bader_charge_e": -0.82}, "top_over_the_lowest_form_eV": {"r²SCAN": 1.22}}, {"hop": 3, "between_forms": ["D", "C"], "atoms_that_move_A": [["Cu", 2.38], ["Cu", 2.11], ["Cu", 1.93], ["S", 1.16]], "S_at_the_top": {"height_A": -0.83, "neighbours_A": {"Cu": [2.24, 2.28, 2.47, 2.61], "W": [2.44, 2.46]}, "next_atom_beyond_those_A": 2.86, "Voronoi_volume_A3": 12.7, "Bader_charge_e": -0.9}, "top_over_its_two_ends_eV": {"r²SCAN": [0.78, 0.79]}, "top_over_the_lowest_form_eV": {"r²SCAN": 1.24}}, {"hop": 4, "between_forms": ["E", "B"], "atoms_that_move_A": [["S", 2.4], ["Cu", 2.32]], "S_at_the_top": {"height_A": -0.98, "neighbours_A": {"Cu": [2.17, 2.36, 2.39, 2.58, 2.66, 2.7, 2.72, 2.74], "W": [2.41, 2.63]}, "next_atom_beyond_those_A": 3.17, "Voronoi_volume_A3": 12.1, "Bader_charge_e": -0.88}, "top_over_its_two_ends_eV": {"r²SCAN": [0.8, 1.35]}, "top_over_the_lowest_form_eV": {"r²SCAN": 1.36}}, {"hop": 5, "between_forms": ["F", "G"], "atoms_that_move_A": [["Cu", 2.62]], "Cu_at_the_top": {"height_A": -2.99, "neighbours_A": {"Cu": [2.35, 2.39, 2.4, 2.61, 2.68, 2.8, 2.87], "S": [2.36]}, "next_atom_beyond_those_A": 3.12, "Voronoi_volume_A3": 14.8, "Bader_charge_e": 0.17}, "top_over_its_two_ends_eV": {"r²SCAN": [0.64, 0.6]}, "top_over_the_lowest_form_eV": {"r²SCAN": 1.42}}], "lowest_route_along_[-101]": {"hops_in_a_repeat": 20, "repeat_A": {"[-101]": 12.64, "[1-21]": 4.38}, "highest_hop": 5, "migration_barrier_eV": {"r²SCAN": 1.42, "PBEsol": 1.33, "RPBE": 1.21}}, "lowest_route_along_[1-21]": {"hops_in_a_repeat": 10, "repeat_A": {"[-101]": 0.0, "[1-21]": 4.38}, "highest_hop": 3, "migration_barrier_eV": {"r²SCAN": 1.24, "PBEsol": 1.21, "RPBE": 1.11}}}, {"defect": "S as an interstitial, or on a site beside an interstitial Cu atom", "searched": {"PET-MAD": {"starts": 177, "forms": 60, "paths": 1045}, "r²SCAN": {"forms": 15, "paths": 20, "further_tops_looked_at": 33}}, "forms": [{"form": "A", "S": {"height_A": -0.07, "neighbours_A": {"Cu": [2.08, 2.17, 2.25], "W": [2.27, 2.28, 2.47, 2.51]}, "next_atom_beyond_those_A": 2.95, "Voronoi_volume_A3": 10.7, "from_the_nearest_Cu_site_A": 1.36, "Bader_charge_e": -1.14}, "over_the_lowest_form_eV": {"r²SCAN": 0.0}}, {"form": "B", "S": {"height_A": -0.11, "neighbours_A": {"Cu": [2.07, 2.11, 2.36], "W": [2.27, 2.29, 2.49, 2.53]}, "next_atom_beyond_those_A": 2.76, "Voronoi_volume_A3": 10.7, "from_the_nearest_Cu_site_A": 1.49, "Bader_charge_e": -1.13}, "over_the_lowest_form_eV": {"r²SCAN": 0.11}}, {"form": "C", "S": {"height_A": -0.17, "neighbours_A": {"Cu": [2.06, 2.15, 2.23], "W": [2.29, 2.29, 2.55, 2.56]}, "next_atom_beyond_those_A": 2.89, "Voronoi_volume_A3": 10.7, "from_the_nearest_Cu_site_A": 1.2, "Bader_charge_e": -1.08}, "host_atoms_well_off_their_sites": 1, "over_the_lowest_form_eV": {"r²SCAN": 0.17}}, {"form": "D", "S": {"height_A": -1.96, "neighbours_A": {"Cu": [2.08, 2.09, 2.12, 2.19, 2.39, 2.42, 2.55, 2.57]}, "next_atom_beyond_those_A": 3.18, "Voronoi_volume_A3": 10.0, "from_the_nearest_Cu_site_A": 1.39, "Bader_charge_e": -0.8}, "over_the_lowest_form_eV": {"r²SCAN": 0.84}}], "lowest_form_over_the_lowest_state_of_S_here_eV": {"r²SCAN": 1.31, "PBEsol": 1.29, "RPBE": 0.72}, "main_hops": [{"hop": 1, "between_forms": ["A", "A"], "atoms_that_move_A": [["S", 2.69]], "S_at_the_top": {"height_A": -0.33, "neighbours_A": {"Cu": [2.03, 2.22, 2.38], "W": [2.27, 2.34, 2.44]}, "next_atom_beyond_those_A": 2.84, "Voronoi_volume_A3": 11.4, "Bader_charge_e": -1.01}, "top_over_its_two_ends_eV": {"r²SCAN": [0.97, 0.97]}, "top_over_the_lowest_form_eV": {"r²SCAN": 0.97}}, {"hop": 2, "between_forms": ["D", "C"], "atoms_that_move_A": [["S", 2.7], ["Cu", 0.84], ["Cu", 0.83]], "S_at_the_top": {"height_A": -1.09, "neighbours_A": {"Cu": [2.04, 2.07, 2.27, 2.34, 2.4, 2.62], "W": [2.39]}, "next_atom_beyond_those_A": 2.94, "Voronoi_volume_A3": 10.8, "Bader_charge_e": -0.82}, "top_over_its_two_ends_eV": {"r²SCAN": [0.24, 0.91]}, "top_over_the_lowest_form_eV": {"r²SCAN": 1.07}}, {"hop": 3, "between_forms": ["D", "one that isn't listed"], "atoms_that_move_A": [["S", 2.22], ["Cu", 0.84], ["Cu", 0.81]], "S_at_the_top": {"height_A": -1.09, "neighbours_A": {"Cu": [2.05, 2.08, 2.25, 2.35, 2.38, 2.6], "W": [2.38]}, "next_atom_beyond_those_A": 2.94, "Voronoi_volume_A3": 10.9, "Bader_charge_e": -0.83}, "top_over_the_lowest_form_eV": {"r²SCAN": 1.08}}], "lowest_route_along_[-101]": {"hops_in_a_repeat": 15, "repeat_A": {"[-101]": 12.64, "[1-21]": 0.0}, "highest_hop": 3, "migration_barrier_eV": {"r²SCAN": 1.08, "PBEsol": 1.22, "RPBE": 1.27}}, "lowest_route_along_[1-21]": {"hops_in_a_repeat": 2, "repeat_A": {"[-101]": 0.0, "[1-21]": 4.38}, "highest_hop": 1, "migration_barrier_eV": {"r²SCAN": 0.97, "PBEsol": 1.06, "RPBE": 0.85}}}], "result": {"in the perfect crystal": {"carried_in_r²SCAN_by": "S in place of Cu, with one Cu vacancy", "activation_energy_eV": {"r²SCAN": 1.47, "PBEsol": 1.61, "RPBE": 1.28}}, "along [-101]": {"carried_in_r²SCAN_by": "S in place of Cu, with one Cu vacancy", "activation_energy_eV": {"r²SCAN": 1.56, "PBEsol": 1.69, "RPBE": 1.43}}, "along [1-21]": {"carried_in_r²SCAN_by": "S in place of Cu, with one Cu vacancy", "activation_energy_eV": {"r²SCAN": 1.38, "PBEsol": 1.57, "RPBE": 1.34}}, "segregation_energy_eV_negative_if_bound": {"r²SCAN": -0.58, "PBEsol": -0.6, "RPBE": -0.65}, "easiest_top_over_the_lowest_state_in_the_perfect_crystal_eV": {"r²SCAN": 0.79, "PBEsol": 0.97, "RPBE": 0.69}, "easiest_direction_less_the_perfect_crystal_eV": {"r²SCAN": -0.1, "PBEsol": -0.04, "RPBE": 0.06}, "agreement": "The methods disagree on the sign. In r²SCAN the activation energy is lower along the interface. In RPBE the activation energy is higher along the interface. In PBEsol the difference is within 0.05 eV of zero. They span 0.16 eV, or 160% of the largest.", "with_the_segregation_energy_counted": {"about": "That difference plus the segregation energy is the change in the activation energy of the flux of S, while it's dilute and in equilibrium with the perfect crystal. A strongly bound one soon fills its sites, and then gains less.", "easiest_direction_less_the_perfect_crystal_eV": {"r²SCAN": -0.68, "PBEsol": -0.65, "RPBE": -0.59}, "agreement": "The methods agree on the sign. In r²SCAN, PBEsol and RPBE that flux has a lower activation energy along the interface. They span 0.09 eV, or 13% of the largest."}, "log10_rates": {"about": "The common logarithm of (kT/h) exp(−E/kT), per second, with that activation energy as E. The prefactor is assumed, and entropies and correlation are left out, so it may be off by a few powers of ten.", "at_100_C": {"easiest direction": {"r²SCAN": -5.7, "PBEsol": -8.3, "RPBE": -5.2, "spread": 3.1}, "perfect crystal": {"r²SCAN": -7.0, "PBEsol": -8.9, "RPBE": -4.4, "spread": 4.5}}, "at_400_C": {"easiest direction": {"r²SCAN": 2.8, "PBEsol": 1.4, "RPBE": 3.1, "spread": 1.7}, "perfect crystal": {"r²SCAN": 2.1, "PBEsol": 1.1, "RPBE": 3.6, "spread": 2.5}}}}, "structures": {"of": "S in place of Cu, with one Cu vacancy, at the interface, relaxed in r²SCAN", "cell_A": [[0.0, 8.7579, 0.0], [-12.641, 0.0, 0.0], [0.0, 0.7303, 21.6054]], "interface_at_z_A": 10.8, "symbols": "W W W W W W W W W W W W W W W W Cu Cu Cu Cu Cu Cu Cu Cu Cu Cu Cu Cu Cu Cu Cu Cu Cu Cu Cu Cu W W W W W W W W W W W W W W W W W W W W W W W W W W W W W W W W W W W W W W W W W W W W W W W W Cu Cu Cu Cu Cu Cu Cu Cu Cu Cu Cu Cu Cu Cu Cu Cu Cu Cu Cu Cu Cu Cu Cu Cu Cu Cu Cu Cu Cu Cu Cu Cu Cu Cu Cu Cu Cu Cu Cu Cu Cu Cu Cu Cu Cu Cu Cu Cu Cu Cu Cu Cu Cu Cu Cu Cu Cu Cu Cu Cu Cu Cu Cu Cu Cu Cu Cu Cu Cu Cu Cu Cu Cu Cu Cu Cu Cu Cu Cu Cu Cu Cu Cu Cu Cu Cu Cu Cu Cu Cu Cu Cu Cu Cu Cu Cu Cu Cu S", "lowest_form_A": [[-3.16, 2.19, 18.68], [-1.58, 4.4, 18.65], [-0.01, 2.21, 18.65], [-11.07, 4.38, 18.68], [-9.49, 2.15, 18.69], [-7.91, 4.32, 18.69], [-6.33, 2.13, 18.69], [-4.74, 4.34, 18.69], [-3.16, 6.56, 18.68], [-1.58, 8.78, 18.65], [-0.01, 6.59, 18.65], [-11.07, 8.76, 18.68], [-9.49, 6.53, 18.69], [-7.91, 8.7, 18.69], [-6.33, 6.51, 18.69], [-4.74, 8.72, 18.69], [-3.97, 3.23, 20.98], [-5.22, 1.21, 20.97], [-1.44, 2.96, 20.85], [-2.72, 0.88, 20.92], [-11.51, 3.06, 20.92], [-0.15, 0.77, 20.85], [-9.02, 3.4, 20.97], [-10.26, 1.04, 20.98], [-6.48, 3.5, 20.92], [-7.76, 1.31, 20.92], [-3.97, 7.61, 20.98], [-5.22, 5.59, 20.97], [-1.44, 7.33, 20.85], [-2.72, 5.25, 20.92], [-11.51, 7.44, 20.92], [-0.15, 5.14, 20.85], [-9.02, 7.78, 20.97], [-10.26, 5.42, 20.98], [-6.48, 7.88, 20.92], [-7.76, 5.69, 20.92], [-11.06, 2.19, 11.92], [-9.48, 4.35, 11.93], [-7.91, 2.14, 11.96], [-6.33, 4.32, 11.95], [-4.8, 2.13, 11.97], [-3.15, 4.36, 11.85], [-1.54, 2.21, 11.96], [0.0, 4.39, 11.91], [0.01, 2.19, 14.18], [-11.06, 4.37, 14.17], [-9.49, 2.16, 14.18], [-7.91, 4.34, 14.19], [-6.34, 2.15, 14.2], [-4.74, 4.34, 14.16], [-3.17, 2.17, 14.17], [-1.59, 4.37, 14.14], [-1.58, 2.19, 16.42], [-0.01, 4.38, 16.42], [-11.06, 2.18, 16.43], [-9.49, 4.35, 16.44], [-7.91, 2.15, 16.45], [-6.32, 4.34, 16.45], [-4.74, 2.16, 16.44], [-3.16, 4.37, 16.42], [-11.06, 6.56, 11.9], [-9.48, 8.72, 11.92], [-7.91, 6.51, 11.94], [-6.34, 8.7, 11.96], [-4.74, 6.53, 11.91], [-3.18, 8.75, 11.86], [-1.59, 6.58, 11.89], [0.01, 8.77, 11.92], [-0.01, 6.57, 14.15], [-11.06, 8.74, 14.17], [-9.49, 6.54, 14.18], [-7.91, 8.71, 14.19], [-6.32, 6.52, 14.18], [-4.74, 8.72, 14.16], [-3.17, 6.55, 14.13], [-1.59, 8.76, 14.14], [-1.59, 6.57, 16.41], [-0.0, 8.75, 16.42], [-11.07, 6.56, 16.43], [-9.48, 8.73, 16.44], [-7.9, 6.53, 16.44], [-6.32, 8.71, 16.45], [-4.74, 6.54, 16.43], [-3.17, 8.74, 16.42], [-2.69, 1.74, 1.39], [-3.97, 3.99, 1.42], [-0.15, 1.71, 1.35], [-1.42, 3.9, 1.35], [-10.23, 1.8, 1.42], [-11.52, 3.93, 1.38], [-7.72, 1.89, 1.44], [-8.97, 4.05, 1.44], [-5.23, 1.86, 1.45], [-6.48, 4.08, 1.44], [-7.72, 3.3, 3.52], [-8.98, 1.1, 3.5], [-5.2, 3.29, 3.52], [-6.46, 1.11, 3.53], [-2.67, 3.24, 3.45], [-3.94, 1.08, 3.49], [-0.14, 3.22, 3.42], [-1.4, 1.03, 3.43], [-10.24, 3.26, 3.47], [-11.51, 1.05, 3.43], [-6.44, 2.57, 5.59], [-7.7, 0.37, 5.59], [-3.9, 2.53, 5.57], [-5.18, 0.36, 5.58], [-1.39, 2.49, 5.51], [-2.64, 0.33, 5.53], [-11.51, 2.49, 5.5], [-0.12, 0.3, 5.48], [-8.97, 2.54, 5.56], [-10.24, 0.33, 5.53], [-5.16, 1.86, 7.65], [-6.41, 4.08, 7.66], [-2.63, 1.78, 7.65], [-3.87, 4.02, 7.58], [-0.12, 1.7, 7.57], [-1.35, 3.9, 7.55], [-10.25, 1.78, 7.58], [-11.52, 3.91, 7.56], [-7.69, 1.89, 7.65], [-8.97, 4.04, 7.61], [-5.14, 3.53, 9.7], [-1.31, 0.78, 9.69], [-11.45, 0.9, 9.65], [-0.06, 3.0, 9.69], [-8.98, 1.23, 9.68], [-10.2, 3.25, 9.63], [-6.44, 1.41, 9.76], [-7.7, 3.56, 9.74], [-2.7, 6.12, 1.38], [-3.97, 8.38, 1.43], [-0.15, 6.09, 1.34], [-1.42, 8.28, 1.35], [-10.23, 6.18, 1.42], [-11.51, 8.31, 1.38], [-7.72, 6.27, 1.43], [-8.97, 8.43, 1.44], [-5.23, 6.24, 1.44], [-6.48, 8.46, 1.44], [-7.72, 7.68, 3.52], [-8.98, 5.48, 3.5], [-5.2, 7.67, 3.51], [-6.46, 5.49, 3.52], [-2.67, 7.63, 3.45], [-3.94, 5.46, 3.48], [-0.14, 7.6, 3.41], [-1.4, 5.42, 3.42], [-10.24, 7.64, 3.47], [-11.51, 5.43, 3.43], [-6.44, 6.95, 5.59], [-7.7, 4.75, 5.59], [-3.9, 6.91, 5.53], [-5.18, 4.76, 5.56], [-1.37, 6.88, 5.48], [-2.64, 4.7, 5.5], [-11.51, 6.87, 5.5], [-0.12, 4.68, 5.47], [-8.98, 6.92, 5.56], [-10.24, 4.71, 5.53], [-5.15, 6.27, 7.62], [-6.41, 8.47, 7.68], [-2.6, 6.12, 7.55], [-3.86, 8.38, 7.6], [-0.12, 6.08, 7.57], [-1.36, 8.29, 7.56], [-10.25, 6.15, 7.58], [-11.51, 8.29, 7.56], [-7.7, 6.26, 7.65], [-8.97, 8.41, 7.61], [-3.9, 5.57, 9.61], [-5.06, 8.02, 9.73], [-1.41, 5.14, 9.68], [-2.59, 7.49, 9.61], [-11.48, 5.27, 9.64], [-0.08, 7.36, 9.7], [-8.96, 5.61, 9.67], [-10.21, 7.62, 9.62], [-6.39, 5.82, 9.76], [-7.69, 7.94, 9.74], [-3.18, 2.17, 10.18]], "top_of_the_easiest_route_A": [[-3.16, 2.19, 18.68], [-1.58, 4.4, 18.65], [-0.01, 2.21, 18.65], [-11.07, 4.38, 18.68], [-9.49, 2.15, 18.69], [-7.91, 4.32, 18.69], [-6.33, 2.13, 18.69], [-4.74, 4.34, 18.69], [-3.16, 6.56, 18.68], [-1.58, 8.78, 18.65], [-0.01, 6.59, 18.65], [-11.07, 8.76, 18.68], [-9.49, 6.53, 18.69], [-7.91, 8.7, 18.69], [-6.33, 6.51, 18.69], [-4.74, 8.72, 18.69], [-3.97, 3.23, 20.98], [-5.22, 1.21, 20.97], [-1.44, 2.96, 20.85], [-2.72, 0.88, 20.92], [-11.51, 3.06, 20.92], [-0.15, 0.77, 20.85], [-9.02, 3.4, 20.97], [-10.26, 1.04, 20.98], [-6.48, 3.5, 20.92], [-7.76, 1.31, 20.92], [-3.97, 7.61, 20.98], [-5.22, 5.59, 20.97], [-1.44, 7.33, 20.85], [-2.72, 5.25, 20.92], [-11.51, 7.44, 20.92], [-0.15, 5.14, 20.85], [-9.02, 7.78, 20.97], [-10.26, 5.42, 20.98], [-6.48, 7.88, 20.92], [-7.76, 5.69, 20.92], [-11.14, 2.2, 11.9], [-9.56, 4.37, 11.9], [-7.97, 2.17, 11.94], [-6.4, 4.34, 11.96], [-4.83, 2.15, 11.99], [-3.24, 4.38, 11.91], [-1.7, 2.13, 11.97], [-0.07, 4.38, 11.86], [-0.05, 2.18, 14.15], [-11.12, 4.37, 14.14], [-9.54, 2.18, 14.17], [-7.96, 4.35, 14.18], [-6.38, 2.16, 14.2], [-4.8, 4.36, 14.19], [-3.22, 2.17, 14.19], [-1.63, 4.37, 14.14], [-1.61, 2.19, 16.42], [-0.03, 4.38, 16.41], [-11.09, 2.18, 16.42], [-9.52, 4.36, 16.44], [-7.94, 2.15, 16.44], [-6.36, 4.34, 16.45], [-4.78, 2.16, 16.45], [-3.19, 4.36, 16.43], [-11.13, 6.58, 11.9], [-9.53, 8.76, 11.91], [-7.97, 6.54, 11.92], [-6.4, 8.72, 11.96], [-4.83, 6.52, 11.96], [-3.27, 8.72, 11.97], [-1.64, 6.61, 11.89], [-0.07, 8.78, 11.87], [-0.05, 6.56, 14.13], [-11.12, 8.75, 14.15], [-9.54, 6.55, 14.16], [-7.96, 8.73, 14.18], [-6.38, 6.54, 14.19], [-4.8, 8.72, 14.2], [-3.21, 6.54, 14.17], [-1.63, 8.74, 14.16], [-1.61, 6.56, 16.41], [-0.03, 8.75, 16.41], [-11.09, 6.56, 16.42], [-9.52, 8.73, 16.44], [-7.94, 6.53, 16.44], [-6.36, 8.72, 16.45], [-4.77, 6.54, 16.45], [-3.19, 8.74, 16.43], [-2.62, 1.74, 1.4], [-3.89, 3.99, 1.44], [-0.08, 1.69, 1.35], [-1.35, 3.89, 1.35], [-10.15, 1.79, 1.4], [-11.44, 3.91, 1.38], [-7.63, 1.88, 1.43], [-8.88, 4.04, 1.42], [-5.14, 1.85, 1.47], [-6.39, 4.07, 1.45], [-7.56, 3.28, 3.51], [-8.82, 1.07, 3.48], [-5.04, 3.28, 3.54], [-6.31, 1.09, 3.53], [-2.52, 3.23, 3.47], [-3.79, 1.07, 3.52], [0.0, 3.2, 3.42], [-1.26, 1.02, 3.43], [-10.09, 3.24, 3.44], [-11.36, 1.03, 3.41], [-6.21, 2.53, 5.6], [-7.49, 0.33, 5.58], [-3.68, 2.52, 5.6], [-4.95, 0.35, 5.62], [-1.17, 2.47, 5.51], [-2.43, 0.29, 5.55], [-11.27, 2.47, 5.46], [0.11, 0.26, 5.44], [-8.75, 2.5, 5.53], [-10.02, 0.29, 5.5], [-4.86, 1.86, 7.69], [-6.16, 4.05, 7.67], [-2.28, 1.72, 7.62], [-3.61, 4.02, 7.65], [0.23, 1.67, 7.48], [-1.07, 3.9, 7.57], [-9.95, 1.7, 7.56], [-11.24, 3.85, 7.57], [-7.42, 1.82, 7.62], [-8.73, 3.94, 7.59], [-3.52, 1.54, 9.76], [-4.88, 3.72, 9.79], [-1.96, -0.4, 9.77], [-11.03, 0.73, 9.69], [-0.39, 1.9, 9.77], [-8.61, 1.08, 9.64], [-9.98, 3.05, 9.65], [-6.14, 1.45, 9.76], [-7.44, 3.43, 9.69], [-2.62, 6.12, 1.39], [-3.89, 8.37, 1.44], [-0.08, 6.07, 1.34], [-1.35, 8.27, 1.35], [-10.15, 6.16, 1.41], [-11.44, 8.29, 1.37], [-7.63, 6.26, 1.43], [-8.88, 8.42, 1.42], [-5.14, 6.23, 1.47], [-6.39, 8.45, 1.45], [-7.57, 7.65, 3.51], [-8.83, 5.45, 3.49], [-5.05, 7.66, 3.54], [-6.31, 5.47, 3.53], [-2.53, 7.61, 3.46], [-3.79, 5.45, 3.51], [0.01, 7.58, 3.39], [-1.26, 5.39, 3.43], [-10.09, 7.62, 3.44], [-11.37, 5.4, 3.42], [-6.22, 6.91, 5.61], [-7.49, 4.71, 5.58], [-3.7, 6.91, 5.58], [-4.96, 4.73, 5.6], [-1.16, 6.86, 5.47], [-2.43, 4.69, 5.54], [-11.28, 6.84, 5.47], [0.09, 4.64, 5.48], [-8.76, 6.88, 5.55], [-10.03, 4.67, 5.51], [-4.86, 6.23, 7.7], [-6.15, 8.42, 7.66], [-2.33, 6.2, 7.56], [-3.57, 8.38, 7.73], [0.18, 6.07, 7.52], [-1.02, 8.31, 7.54], [-9.99, 6.07, 7.58], [-11.19, 8.24, 7.54], [-7.45, 6.2, 7.63], [-8.71, 8.33, 7.6], [-3.43, 6.2, 9.79], [-4.85, 8.17, 9.82], [-1.04, 5.47, 9.57], [-11.18, 5.15, 9.69], [0.29, 7.41, 9.63], [-8.65, 5.41, 9.63], [-9.85, 7.42, 9.67], [-6.12, 5.81, 9.76], [-7.4, 7.82, 9.68], [-2.01, 3.5, 9.97]]}, "notes_on_the_results": {"doubts": ["For S in place of Cu, with one Cu vacancy, at the interface: at its highest point along [1-21] the two sides have sheared by 0.4 Å, which one defect couldn't do to a wide interface, so that barrier may depend on the cell's width.", "For S in place of Cu, with one Cu vacancy, at the interface: its highest hop along [1-21] moves 4 atoms at once, by 7.6 Å in all, in a cell only 8.8 Å wide, so its barrier may depend on that width.", "For S as an interstitial, or on a site beside an interstitial Cu atom, at the interface: at its highest point along [1-21] the two sides have sheared by 0.4 Å, which one defect couldn't do to a wide interface, so that barrier may depend on the cell's width."]}, "run_times": ["search for forms and paths on the learned potential PET-MAD, 28 runs (107 to 185 atoms): 2 to 5,638 s each on 8 vCPUs (AMD EPYC, Intel Xeon).", "search for forms and paths on the learned potential PET-MAD, 2 runs (183 to 185 atoms): 5,358 to 13,756 s each on 16 vCPUs (AMD EPYC, Intel Xeon).", "force constants on the learned potential PET-MAD, from which DFT's optimiser starts, 26 runs (183 to 185 atoms): 66 to 595 s each on 8 vCPUs (AMD EPYC, Intel Xeon).", "r²SCAN relaxations of forms, paths and saddles in the DFT code, 33 runs (183 to 185 atoms): 23 to 315 s each on one H100.", "r²SCAN single point, with a search for lower electronic states, in the DFT code, 23 runs (107 to 185 atoms): 41 to 68 s each on one H100.", "PBEsol stresses of the perfect crystal, for its lattice, in the DFT code (1 atoms): 4 s on 16 vCPUs (AMD EPYC).", "PBEsol single point, with a search for lower electronic states, in the DFT code, 11 runs (183 to 185 atoms): 25 to 40 s each on one H100.", "RPBE stresses of the perfect crystal, for its lattice, in the DFT code (1 atoms): 5 s on 16 vCPUs (AMD EPYC).", "RPBE single point, with a search for lower electronic states, in the DFT code, 11 runs (183 to 185 atoms): 26 to 40 s each on one H100.", "r²SCAN single point, with a search for lower electronic states, in the DFT code, 4 runs (107 to 184 atoms): 30 to 59 s each on one H200.", "PBEsol single point, with a search for lower electronic states, in the DFT code (184 atoms): 24 s on one H200.", "RPBE single point, with a search for lower electronic states, in the DFT code (184 atoms): 25 s on one H200.", "r²SCAN relaxations of forms, paths and saddles in the DFT code, 4 runs (107 to 108 atoms): 102 to 197 s each on 8 vCPUs (AMD EPYC).", "PBEsol single point, with a search for lower electronic states, in the DFT code, 4 runs (107 to 108 atoms): 311 to 346 s each on 8 vCPUs (AMD EPYC).", "RPBE single point, with a search for lower electronic states, in the DFT code, 4 runs (107 to 108 atoms): 335 to 354 s each on 8 vCPUs (AMD EPYC).", "r²SCAN single point, with a search for lower electronic states, in the DFT code (108 atoms): 371 s on 16 vCPUs (AMD EPYC)."]}